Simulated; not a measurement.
{"formula": "KCd4AsP2", "space_group": "R-3m", "property": "electric field gradients and quadrupole couplings", "method": {"name": "r²SCAN+rVV10", "program": "dft", "known_error": "In our tests on 74 crystals, 83 quadrupole couplings of various elements lay typically 10% from the measured ones, and within 25% four times in five, though small ones can be far off."}, "notes": ["The gradients are for atoms at rest. Vzz is the tensor's principal value of largest size. A coupling is the size of eQVzz/h, for the isotope's tabulated quadrupole moment Q (Stone, IAEA, INDC(NDS)-0833, 2021). A site's number counts its element's sites in the structure's order."], "caution": "The crystal's structure or ground state is in some doubt; see the notes after the results.", "values": {"sites": {"K": {"Vzz_1e21_V_per_m2": -0.88, "asymmetry": 0.0, "isotope": "39K", "quadrupole_coupling_size_MHz": 1.28, "highest_NQR_line_MHz": 0.638}, "Cd1": {"Vzz_1e21_V_per_m2": -8.68, "asymmetry": 0.0}, "Cd2": {"Vzz_1e21_V_per_m2": 19.7, "asymmetry": 0.0}, "As": {"Vzz_1e21_V_per_m2": -3.77, "asymmetry": 0.0, "Vzz_axis": "along c", "isotope": "75As", "quadrupole_coupling_size_MHz": 28.4, "highest_NQR_line_MHz": 14.2}, "P": {"Vzz_1e21_V_per_m2": 0.46, "asymmetry": 0.0}}}, "structure": {"cell": {"a": 4.378, "c": 35.666}, "sites": [["K", "3a", 0, 0, 0], ["Cd", "6c", 0, 0, 0.2], ["Cd", "6c", 0, 0, 0.4076], ["As", "3b", 0, 0, 0.5], ["P", "6c", 0, 0, 0.2722]], "relaxed_in": "r²SCAN+rVV10", "starting_structure": "a calculated one from the Open Quantum Materials Database"}, "ground_state": {"method": "r²SCAN+rVV10", "program": "dft", "energy_above_hull_meV_per_atom": 0, "magnetic_order": "none"}, "notes_on_the_results": {"notes": ["By Löwdin's projections, As's p orbital along the axis of Vzz holds 1.63 electrons, and the two across it 1.56 each on average. These counts move charge from anions to cations, so they compare only between sites with like neighbours, and to about 0.03 electron. In our tests an imbalance of under 0.2 electron followed the gradient poorly.", "The remaining notes are on the crystal's structure and ground state.", "In r²SCAN+rVV10, a gap as narrow as this crystal's is often half the real one, or less."]}, "run_times": {"this_property": ["r²SCAN+rVV10 single point with electric field gradients (8 atoms, 242 k-points): 26 s on 4 vCPUs (Intel Xeon).", "r²SCAN+rVV10 single point (8 atoms, 242 k-points): 37 s on 4 vCPUs (Intel Xeon).", "Together these used 4.2 vCPU-minutes."]}}